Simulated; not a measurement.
{"property": "binding of a point defect to a dislocation", "host": "GaAs", "host_structure": "zinc-blende", "dislocation": "perfect 60° dislocation", "burgers_vector": "1/2⟨110⟩, 4.01 Å long", "line": "⟨110⟩", "glide_plane": "{111}", "core": "As core", "form": "glide set, with a 5/7 ring and a single period (rings as seen along the line)", "defect": "Mn in place of Ga", "series": ["Substitutes for Ga, and its vacancy, at the perfect 60° dislocation (As core) in GaAs, by defect", "Mn in place of Ga at the dislocations of GaAs, by dislocation"], "definition": "The defect's energy in the perfect crystal less that at its best place found at the core, each over the same cell without it, so that a positive value means attraction. The defect is defined by the atoms added and removed, and may take any shape. The main value has the Fermi level at the middle of each method's own gap, and on each side the charge that HSE06 makes stable there, among those found. The cores' own bands keep their filling.", "cell": "A periodic cell of 576 atoms, 16.0 Å long along the line, has two straight dislocations of opposite sign. Each lies 20 Å from the nearest other, and the cell was strained to cancel its mean stress, except along the line. They were begun undissociated, and the cell is too small for widely split partials. The two cores are chemically unlike, and can carry opposite charges, which shifts each one's electrostatic potential. One dislocation takes the defect.", "method": "Plane-wave PAW DFT in our DFT code, at 0 K, with no vibrations or spin–orbit coupling. Every run has a cutoff of 330 eV (the middle of its fade, and below the program's default for many elements), with our DFT code's larger frozen core for As, and Gaussian smearing of 0.01 eV. r²SCAN relaxed the structures, at its own lattice. The values in HSE06 and a dielectric-dependent r²SCAN hybrid (8.6% exact exchange, which is 1/ε∞ in r²SCAN) are single points on those. Each supercell's energy follows our DFT code's search for lower electronic states, magnetic ones included. The reference is a perfect supercell of 576 atoms with the same length along the line. Forces are under 0.02 eV/Å, at the k-point (¼, ¼, ¼). Charged cells have Kumagai and Oba's correction, with r²SCAN's static permittivity (a mean of 13.7), and the two cells are aligned by the potential at the atoms farthest from the cores. A charge counts only where our own test finds its carriers bound to the defect, and not spread through the cell or along a core. A carrier that only a hybrid's own relaxation would trap is missed.", "search": "At the core the learned potential PET-OMat made 55 relaxations, from unlike sites and from random leaps. At each charge of the main search another learned potential relaxed 35 starts. DFT relaxed 26 structures: the lowest of those and some sites picked for their strain or bonding, and at other charges its own lowest and some with a bond opened, and some in or beside the form in which the clean core traps a pair of carriers. The perfect crystal was searched likewise, with 6 in DFT.", "known_errors": "This kind of calculation missed its small check against measurements. In Si, r²SCAN binds neutral O 44% and neutral B 90% more strongly than measured, and neutral Au 53% more weakly, though measurements average over sites. A weaker check of sites, mostly against images of nitride alloys, passed with 9 of 10: in eight cases in GaN, AlN and diamond (four from one experiment) r²SCAN puts the solute on the observed side of the core, as its size alone would, and in GaN it picks the dislocation that gathers more Al, but not the one that gathers more Mg. Binding energies in other hosts, and the charge levels, are unchecked. In 15 repeats, a cell with 1.8 times the atoms changed r²SCAN's binding by 0.025 eV (3%) on average, and by up to 0.08 eV (20%) for a charged dopant in GaAs. In 5, a longer line changed it by 0.016 eV (1%) on average. In 29 random cases, two searches from different seeds, one twice as wide and neither with exchanges of atoms, gave main values within 0.05 eV in 25. For a vacancy and an interstitial in SiC they differed by 0.6 and 0.7 eV (19 and 66%). In 6 cases the energy at some charge differed by over 0.1 eV, so the other charges and the levels are less sure. On 67 bindings in 14 semiconductors, r²SCAN in VASP differed by 0.024 eV (2%) on average, and at most by 0.18 eV (43%), for Cu in InP. That leaves out five in which VASP ended in another spin state, and those in which it gave no value. In 58 tests of r²SCAN, PBEsol and RPBE on small cells, these settings gave forces within 0.5% of those at 600 eV with the default cores.", "doubts": ["A charged defect's binding here includes the electrostatic potential of a charged line, which depends on the distance to the other core, and in a real crystal on its screening."], "charge": {"at_the_core": -1, "in_the_perfect_crystal": -1}, "binding_energy_eV": {"r²SCAN": 0.55, "HSE06": 0.61, "dielectric-dependent r²SCAN hybrid": 0.61}, "agreement": "All find attraction. They span 0.06 eV, or 10% of their mean size.", "second_code": {"about": "r²SCAN single points on the same structures and k-points, in VASP at 520 eV with its own PAW files and from the same starting moments, with the charge −1 on both sides.", "binding_eV": {"VASP": 0.57, "our DFT code": 0.55}}, "by_charge": {"+2": {"r²SCAN at the core": "4 As at 2.42–2.57 Å, 4.0 μB, but not stable while the clean core is neutral, so the core itself may hold these carriers", "r²SCAN in the perfect crystal": "leaves holes in a band"}, "+1": {"r²SCAN at the core": "4 As at 2.54–2.64 Å, 5.0 μB", "r²SCAN in the perfect crystal": "4 As at 2.47–2.48 Å, 3.0 μB", "binding_eV": {"r²SCAN": 1.19, "HSE06": 1.77}}, "0": {"r²SCAN at the core": "5 As at 2.43–2.66 Å, 4.0 μB", "r²SCAN in the perfect crystal": "4 As at 2.48 Å, 4.0 μB", "binding_eV": {"r²SCAN": 0.76, "HSE06": 0.83}}, "−1": {"r²SCAN at the core": "4 As at 2.54–2.64 Å, 5.0 μB", "r²SCAN in the perfect crystal": "4 As at 2.49 Å, 5.0 μB", "binding_eV": {"r²SCAN": 0.55, "HSE06": 0.61}}, "−2": {"r²SCAN at the core": "leaves electrons in a band", "r²SCAN in the perfect crystal": "leaves electrons in a band"}}, "charge_levels": {"about": "Transitions between the charges that count, in eV above the perfect crystal's valence edge, so with no shallow, hydrogen-like ones. HSE06 has only the charges that r²SCAN makes stable, or nearly so, in or near its gap, at the core or in the crystal. The core's are given only within the window in which the clean core stays neutral, as judged by the clean array's bands and by opening or forming a bond to trap two carriers, with like trials of one. Here it's narrowed by a deeper trap, which separate runs found by relaxing a guest's charged form without the guest.", "r²SCAN": {"crystal's_gap": 0.96, "in_the_perfect_crystal": {"0/−1": 0.11}, "window": [0.16, 0.72], "at_the_core": {"+1/−1": 0.37}, "binding_eV_with_the_Fermi_level_at_the_window's_ends": [0.96, 0.55]}, "HSE06": {"crystal's_gap": 1.36, "in_the_perfect_crystal": {"0/−1": 0.09}, "window": [0.39, 1.08], "at_the_core": {"+1/−1": 0.61}, "binding_eV_with_the_Fermi_level_at_the_window's_ends": [1.04, 0.61]}}, "by_place": {"about": "r²SCAN's binding at each unlike place that it relaxed, with the charge 0 there and in the perfect crystal. It leaves out 2 where the defect didn't hold that charge or the other dislocation changed, which may be lower.", "columns": ["x from the core's middle (Å)", "y", "the clean site's volume (% over the crystal's)", "nearest atoms", "binding (eV)"], "rows": [[-2.1, 0.5, -1.8, "5 As at 2.43–2.66 Å", 0.76], [0.7, 3.7, 10.9, "4 As at 2.53–2.64 Å", 0.62], [1.2, -2.6, -6.3, "4 As at 2.42–2.47 Å", 0.19], [1.2, -2.7, -6.3, "4 As at 2.45–2.50 Å", 0.01]]}, "structures_in_r²SCAN": {"about": "Of the main states. Atoms are given in Å from the guest, with z along the line, and at the core y normal to {111}. The crystal's nearest neighbours are 2.45 Å apart. A Löwdin charge depends on its basis, and suits only a comparison of the two places.", "clean_core": {"period_ang": 4.01, "in_8.02_ang_of_line": {"rings_of_3_4_5_or_7_atoms": {"5": 2, "7": 6}, "atoms_without_their_four_usual_neighbours": {"As bonded to 1 As and 2 Ga": 2, "As bonded to 1 As and 3 Ga": 2}}, "shortest_and_longest_bonds_ang": {"Ga–As": [2.38, 2.63], "As–As": [2.46, 2.46]}, "least_and_greatest_bond_angle_deg": [83, 137]}, "at_the_core": {"ang_from_the_core's_middle": 3.8, "side": "away from the extra half-plane (stretched)", "clean_site's_Voronoi_volume_percent_over_the_crystal's": 10.9, "clean_site's_neighbours": {"As": 4}, "electron's_potential_energy_at_the_clean_site_over_the_far_atoms'_eV": -0.2, "nearest_atoms": "4 As at 2.54–2.64 Å", "ang_off_its_site": 0.11, "host_atoms_that_moved_over_0.3_bonds": 0, "Lowdin_charge_e": 1.1, "moment_added_to_the_cell_muB": 5.0, "guest's_Hirshfeld_moment_muB": 4.49, "charge_correction_eV": 0.05, "atoms": ["Mn 0.00 0.00 0.00", "As 1.42 -0.69 -1.98", "As 1.46 -0.71 2.01", "As 0.05 2.61 -0.06", "As -2.54 -0.69 -0.19", "Ga 0.14 0.04 3.95", "Ga 0.14 0.04 -4.01", "Ga -3.65 0.21 1.81", "Ga 1.88 -3.13 -1.92", "As -0.13 -4.02 -0.94", "Ga -1.11 3.51 1.90", "Ga 3.71 0.22 -1.91", "Ga -1.11 3.51 -2.06", "Ga 2.35 3.54 0.01", "Ga 1.91 -3.14 2.16", "Ga -3.66 0.21 -2.17", "Ga 3.73 0.22 2.14"]}, "in_the_perfect_crystal": {"nearest_atoms": "4 As at 2.49 Å", "ang_off_its_site": 0.01, "host_atoms_that_moved_over_0.3_bonds": 0, "Lowdin_charge_e": 1.06, "moment_added_to_the_cell_muB": 5.0, "guest's_Hirshfeld_moment_muB": 4.35, "charge_correction_eV": 0.05, "atoms": ["Mn 0.00 0.00 0.00", "As 1.18 -0.83 2.03", "As 1.18 -0.83 -2.03", "As 0.01 2.49 0.00", "As -2.35 -0.84 0.00", "Ga 0.03 -0.02 -4.00", "Ga 0.03 -0.02 4.00", "Ga -1.14 3.29 -1.98", "Ga -3.48 -0.02 -1.98", "Ga -1.14 3.29 1.99", "Ga -3.48 -0.02 1.99", "Ga 2.30 3.29 0.00", "Ga -2.34 -3.26 0.00", "Ga 3.46 -0.02 2.03", "Ga 1.18 -3.26 2.03", "Ga 3.47 -0.02 -2.02", "Ga 1.18 -3.26 -2.02"]}}, "run_times": ["r²SCAN relaxation of the host alone in the dipole's cell, with a search for lower electronic states, in our DFT code (576 atoms): 45 s on one H200.", "a search of a defect's sites and shapes, with the learned potential PET-OMat, 2 runs (576 atoms): 163 to 281 s each on 16 vCPUs (AMD EPYC, Intel Xeon).", "r²SCAN relaxation of the defect in the dipole's cell, with a search for lower electronic states, in our DFT code, 26 runs (576 atoms): 85 to 170 s each on one H100.", "relaxations with a learned potential, and not DFT, 10 runs (576 atoms): 3 to 11 s each on one shared H100.", "r²SCAN relaxation of the host after the guest has left, in the dipole's cell, with a search for lower electronic states, in our DFT code, 5 runs (576 atoms): 50 to 70 s each on one H100.", "HSE06 single point of the defect in the dipole's cell, with a search for lower electronic states, in our DFT code, 4 runs (576 atoms): 166 to 223 s each on one H100.", "HSE06 single point of the host alone in the dipole's cell, with a search for lower electronic states, in our DFT code (576 atoms): 92 s on one H200.", "r²SCAN relaxation of carriers that the clean core traps, in the dipole's cell, with a search for lower electronic states, in our DFT code (576 atoms): 54 s on one H200.", "r²SCAN relaxation of carriers that the clean core traps, in the dipole's cell, with a search for lower electronic states, in our DFT code, 7 runs (576 atoms): 51 to 119 s each on one H100.", "dielectric-dependent r²SCAN hybrid single point of the defect in the dipole's cell, with a search for lower electronic states, in our DFT code (576 atoms): 219 s on one H100.", "dielectric-dependent r²SCAN hybrid single point of the host alone in the dipole's cell, with a search for lower electronic states, in our DFT code (576 atoms): 111 s on one H200.", "r²SCAN relaxation of the host alone in the perfect supercell, with a search for lower electronic states, in our DFT code (576 atoms): 41 s on one H100.", "r²SCAN relaxation of the defect in the perfect supercell, with a search for lower electronic states, in our DFT code, 6 runs (576 atoms): 81 to 138 s each on one H100.", "HSE06 single point of the defect in the perfect supercell, with a search for lower electronic states, in our DFT code, 3 runs (576 atoms): 234 to 544 s each on one H100.", "HSE06 single point of the host alone in the perfect supercell, with a search for lower electronic states, in our DFT code (576 atoms): 87 s on one H200.", "dielectric-dependent r²SCAN hybrid single point of the defect in the perfect supercell, with a search for lower electronic states, in our DFT code (576 atoms): 237 s on one H100.", "dielectric-dependent r²SCAN hybrid single point of the host alone in the perfect supercell, with a search for lower electronic states, in our DFT code (576 atoms): 114 s on one H200."]}